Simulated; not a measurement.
{"series": "A molecule breaks one of a surface atom's bonds (the etchant: HF; the proton's relay: none; the surface: α-cristobalite SiO₂(101) with 4.9 F per nm²; the site: 1; the atom's end groups at first: F; the kind of bond: one to the solid; the earlier steps' gas: HF)", "what_changes": "the number of earlier steps on that atom", "about": "These values are gathered from the members' own records, and the series may have further members that aren't given here. A pair of members is compared in the methods that have both. The methods disagree on it if two put it in opposite orders, each by more than any stated margin, and it's otherwise too close to tell if one is within that margin. Signs are counted likewise. A percentage is null where the mean size is within the margin. Agreement between methods doesn't show that they're right.", "quantities": [{"quantity": "the barrier from the lowest earlier minimum on the surface to the saddle, in eV", "methods_and_checks": ["Plane-wave PAW DFT on slabs in VASP 6.6.1, with no zero-point terms. A learned potential proposed the structures, r²SCAN+rVV10 converged them, and any other method is a single point on those. Where 17 saddles from the same search were set against experiments, mostly for small molecules on silicon and metals, r²SCAN+rVV10's energy from the gas was off by 0.38 eV on average (70% of their mean size), and too low in 16. Against seven measured activation energies of eliminations from silanes, halodisilanes and germanes in the gas, r²SCAN+rVV10 with zero-point terms was off by 0.18 eV on average (8%), and missed our mark on the changes between like reactions (0.28 eV off, or about 100% of their mean size). On those molecules ωB97M-V (7%) and CCSD(T) (5%) met our marks. The highest step of one atom's removal didn't predict the measured activation energies of eight whole etches of Si and SiO₂, and missed our mark. Three of those, all by halogens or their atoms, had a stage for which no path to a stable product was found, and the other five were off by 0.8 eV on average (about 80%). These checks, and any counts of repeated searches, are from calculations in our DFT code, another code. The quickest 26 of 28 steps that were searched afresh in both codes had the same sort of outcome, though in one a search found only a part of the path. Their r²SCAN+rVV10 barriers and other energies differed by a mean 0.018 eV (under 2%), and by at most 0.05 eV but for two reaction energies (0.13 and 0.28 eV), whose searches probably found different products. The other 2 weren't compared. RPBE has no dispersion term, so can put a state that dispersion binds, as it does a large adsorbed molecule, far too high. The methods' agreement is therefore also counted without it. A value “on a cluster” is a hybrid's on the slab, corrected to the named method on a cluster that is cut from it, and so isn't independent of that hybrid's."], "members": [{"member": "0, (*O)₃SiF, bond to *O (a back bond)", "r²SCAN+rVV10": 1.17, "CCSD(T) on a cluster": 1.35, "HSE06-D3(BJ)": 1.21, "rev-vdW-DF2": 1.09, "RPBE": 1.19, "ωB97M-V on a cluster": 1.24}, {"member": "1, (*O)₂SiF₂, bond to *O (a back bond)", "r²SCAN+rVV10": 1.07, "CCSD(T) on a cluster": 1.28, "HSE06-D3(BJ)": 1.15, "rev-vdW-DF2": 1.01, "RPBE": 1.19, "ωB97M-V on a cluster": 1.16}, {"member": "2, (*O)SiF₃, bond to *O (a back bond)", "r²SCAN+rVV10": 1.25, "CCSD(T) on a cluster": 1.43, "HSE06-D3(BJ)": 1.28, "rev-vdW-DF2": 1.2, "RPBE": 1.31, "ωB97M-V on a cluster": 1.32}], "agreement": {"margin": 0.03, "all methods but CCSD(T) on a cluster and RPBE and ωB97M-V on a cluster": {"on_each_member's_sign": {"agree": 3, "disagree": 0}, "on_each_pair's_order": {"agree": 3, "disagree": 0}}, "all methods": {"on_each_member's_sign": {"agree": 3, "disagree": 0}, "on_each_pair's_order": {"agree": 2, "disagree": 0, "too_close_to_tell": 1}}, "HSE06-D3(BJ) against r²SCAN+rVV10": {"on_each_member's_sign": {"agree": 3, "disagree": 0}, "on_each_pair's_order": {"agree": 3, "disagree": 0}, "mean_difference": 0.05, "mean_absolute_difference_as_percent_of_the_mean_size": 4.3, "mean_absolute_difference_in_changes_between_members_as_percent_of_their_mean_size": 27.8}, "rev-vdW-DF2 against r²SCAN+rVV10": {"on_each_member's_sign": {"agree": 3, "disagree": 0}, "on_each_pair's_order": {"agree": 3, "disagree": 0}, "mean_difference": -0.0633, "mean_absolute_difference_as_percent_of_the_mean_size": 5.4, "mean_absolute_difference_in_changes_between_members_as_percent_of_their_mean_size": 16.7}, "CCSD(T) on a cluster against r²SCAN+rVV10": {"on_each_member's_sign": {"agree": 3, "disagree": 0}, "on_each_pair's_order": {"agree": 3, "disagree": 0}, "mean_difference": 0.19, "mean_absolute_difference_as_percent_of_the_mean_size": 16.3, "mean_absolute_difference_in_changes_between_members_as_percent_of_their_mean_size": 16.7}, "RPBE against r²SCAN+rVV10": {"on_each_member's_sign": {"agree": 3, "disagree": 0}, "on_each_pair's_order": {"agree": 2, "disagree": 0, "too_close_to_tell": 1}, "mean_difference": 0.0667, "mean_absolute_difference_as_percent_of_the_mean_size": 5.7, "mean_absolute_difference_in_changes_between_members_as_percent_of_their_mean_size": 55.6}, "ωB97M-V on a cluster against r²SCAN+rVV10": {"on_each_member's_sign": {"agree": 3, "disagree": 0}, "on_each_pair's_order": {"agree": 3, "disagree": 0}, "mean_difference": 0.0767, "mean_absolute_difference_as_percent_of_the_mean_size": 6.6, "mean_absolute_difference_in_changes_between_members_as_percent_of_their_mean_size": 11.1}}}, {"quantity": "the largest rise on the whole way from the reactants to the products, any desorption included, in eV", "methods_and_checks": ["Plane-wave PAW DFT on slabs in VASP 6.6.1, with no zero-point terms. A learned potential proposed the structures, r²SCAN+rVV10 converged them, and any other method is a single point on those. Where 17 saddles from the same search were set against experiments, mostly for small molecules on silicon and metals, r²SCAN+rVV10's energy from the gas was off by 0.38 eV on average (70% of their mean size), and too low in 16. Against seven measured activation energies of eliminations from silanes, halodisilanes and germanes in the gas, r²SCAN+rVV10 with zero-point terms was off by 0.18 eV on average (8%), and missed our mark on the changes between like reactions (0.28 eV off, or about 100% of their mean size). On those molecules ωB97M-V (7%) and CCSD(T) (5%) met our marks. The highest step of one atom's removal didn't predict the measured activation energies of eight whole etches of Si and SiO₂, and missed our mark. Three of those, all by halogens or their atoms, had a stage for which no path to a stable product was found, and the other five were off by 0.8 eV on average (about 80%). These checks, and any counts of repeated searches, are from calculations in our DFT code, another code. The quickest 26 of 28 steps that were searched afresh in both codes had the same sort of outcome, though in one a search found only a part of the path. Their r²SCAN+rVV10 barriers and other energies differed by a mean 0.018 eV (under 2%), and by at most 0.05 eV but for two reaction energies (0.13 and 0.28 eV), whose searches probably found different products. The other 2 weren't compared. RPBE has no dispersion term, so can put a state that dispersion binds, as it does a large adsorbed molecule, far too high. The methods' agreement is therefore also counted without it. A value “on a cluster” is a hybrid's on the slab, corrected to the named method on a cluster that is cut from it, and so isn't independent of that hybrid's."], "members": [{"member": "0, (*O)₃SiF, bond to *O (a back bond)", "r²SCAN+rVV10": 1.17, "CCSD(T) on a cluster": 1.35, "HSE06-D3(BJ)": 1.21, "rev-vdW-DF2": 1.09, "RPBE": 1.28, "ωB97M-V on a cluster": 1.24}, {"member": "1, (*O)₂SiF₂, bond to *O (a back bond)", "r²SCAN+rVV10": 1.07, "CCSD(T) on a cluster": 1.28, "HSE06-D3(BJ)": 1.15, "rev-vdW-DF2": 1.01, "RPBE": 1.28, "ωB97M-V on a cluster": 1.16}, {"member": "2, (*O)SiF₃, bond to *O (a back bond)", "r²SCAN+rVV10": 1.25, "CCSD(T) on a cluster": 1.43, "HSE06-D3(BJ)": 1.28, "rev-vdW-DF2": 1.2, "RPBE": 1.39, "ωB97M-V on a cluster": 1.32}], "agreement": {"margin": 0.03, "all methods but CCSD(T) on a cluster and RPBE and ωB97M-V on a cluster": {"on_each_member's_sign": {"agree": 3, "disagree": 0}, "on_each_pair's_order": {"agree": 3, "disagree": 0}}, "all methods": {"on_each_member's_sign": {"agree": 3, "disagree": 0}, "on_each_pair's_order": {"agree": 2, "disagree": 0, "too_close_to_tell": 1}}, "HSE06-D3(BJ) against r²SCAN+rVV10": {"on_each_member's_sign": {"agree": 3, "disagree": 0}, "on_each_pair's_order": {"agree": 3, "disagree": 0}, "mean_difference": 0.05, "mean_absolute_difference_as_percent_of_the_mean_size": 4.3, "mean_absolute_difference_in_changes_between_members_as_percent_of_their_mean_size": 27.8}, "rev-vdW-DF2 against r²SCAN+rVV10": {"on_each_member's_sign": {"agree": 3, "disagree": 0}, "on_each_pair's_order": {"agree": 3, "disagree": 0}, "mean_difference": -0.0633, "mean_absolute_difference_as_percent_of_the_mean_size": 5.4, "mean_absolute_difference_in_changes_between_members_as_percent_of_their_mean_size": 16.7}, "CCSD(T) on a cluster against r²SCAN+rVV10": {"on_each_member's_sign": {"agree": 3, "disagree": 0}, "on_each_pair's_order": {"agree": 3, "disagree": 0}, "mean_difference": 0.19, "mean_absolute_difference_as_percent_of_the_mean_size": 16.3, "mean_absolute_difference_in_changes_between_members_as_percent_of_their_mean_size": 16.7}, "RPBE against r²SCAN+rVV10": {"on_each_member's_sign": {"agree": 3, "disagree": 0}, "on_each_pair's_order": {"agree": 2, "disagree": 0, "too_close_to_tell": 1}, "mean_difference": 0.153, "mean_absolute_difference_as_percent_of_the_mean_size": 13.2, "mean_absolute_difference_in_changes_between_members_as_percent_of_their_mean_size": 55.6}, "ωB97M-V on a cluster against r²SCAN+rVV10": {"on_each_member's_sign": {"agree": 3, "disagree": 0}, "on_each_pair's_order": {"agree": 3, "disagree": 0}, "mean_difference": 0.0767, "mean_absolute_difference_as_percent_of_the_mean_size": 6.6, "mean_absolute_difference_in_changes_between_members_as_percent_of_their_mean_size": 11.1}}}, {"quantity": "the saddle's energy from the gas, in eV", "methods_and_checks": ["Plane-wave PAW DFT on slabs in VASP 6.6.1, with no zero-point terms. A learned potential proposed the structures, r²SCAN+rVV10 converged them, and any other method is a single point on those. Where 17 saddles from the same search were set against experiments, mostly for small molecules on silicon and metals, r²SCAN+rVV10's energy from the gas was off by 0.38 eV on average (70% of their mean size), and too low in 16. Against seven measured activation energies of eliminations from silanes, halodisilanes and germanes in the gas, r²SCAN+rVV10 with zero-point terms was off by 0.18 eV on average (8%), and missed our mark on the changes between like reactions (0.28 eV off, or about 100% of their mean size). On those molecules ωB97M-V (7%) and CCSD(T) (5%) met our marks. The highest step of one atom's removal didn't predict the measured activation energies of eight whole etches of Si and SiO₂, and missed our mark. Three of those, all by halogens or their atoms, had a stage for which no path to a stable product was found, and the other five were off by 0.8 eV on average (about 80%). These checks, and any counts of repeated searches, are from calculations in our DFT code, another code. The quickest 26 of 28 steps that were searched afresh in both codes had the same sort of outcome, though in one a search found only a part of the path. Their r²SCAN+rVV10 barriers and other energies differed by a mean 0.018 eV (under 2%), and by at most 0.05 eV but for two reaction energies (0.13 and 0.28 eV), whose searches probably found different products. The other 2 weren't compared. RPBE has no dispersion term, so can put a state that dispersion binds, as it does a large adsorbed molecule, far too high. The methods' agreement is therefore also counted without it. A value “on a cluster” is a hybrid's on the slab, corrected to the named method on a cluster that is cut from it, and so isn't independent of that hybrid's."], "members": [{"member": "0, (*O)₃SiF, bond to *O (a back bond)", "r²SCAN+rVV10": 0.9, "CCSD(T) on a cluster": 1.19, "HSE06-D3(BJ)": 1.05, "rev-vdW-DF2": 0.9, "RPBE": 1.28, "ωB97M-V on a cluster": 1.06}, {"member": "1, (*O)₂SiF₂, bond to *O (a back bond)", "r²SCAN+rVV10": 0.8, "CCSD(T) on a cluster": 1.13, "HSE06-D3(BJ)": 0.99, "rev-vdW-DF2": 0.82, "RPBE": 1.28, "ωB97M-V on a cluster": 1.0}, {"member": "2, (*O)SiF₃, bond to *O (a back bond)", "r²SCAN+rVV10": 0.81, "CCSD(T) on a cluster": 1.11, "HSE06-D3(BJ)": 0.97, "rev-vdW-DF2": 0.88, "RPBE": 1.39, "ωB97M-V on a cluster": 0.98}], "agreement": {"margin": 0.03, "all methods but CCSD(T) on a cluster and RPBE and ωB97M-V on a cluster": {"on_each_member's_sign": {"agree": 3, "disagree": 0}, "on_each_pair's_order": {"agree": 1, "disagree": 0, "too_close_to_tell": 2}}, "all methods": {"on_each_member's_sign": {"agree": 3, "disagree": 0}, "on_each_pair's_order": {"agree": 0, "disagree": 1, "too_close_to_tell": 2}}, "HSE06-D3(BJ) against r²SCAN+rVV10": {"on_each_member's_sign": {"agree": 3, "disagree": 0}, "on_each_pair's_order": {"agree": 2, "disagree": 0, "too_close_to_tell": 1}, "mean_difference": 0.167, "mean_absolute_difference_as_percent_of_the_mean_size": 19.9, "mean_absolute_difference_in_changes_between_members_as_percent_of_their_mean_size": 40.0}, "rev-vdW-DF2 against r²SCAN+rVV10": {"on_each_member's_sign": {"agree": 3, "disagree": 0}, "on_each_pair's_order": {"agree": 1, "disagree": 0, "too_close_to_tell": 2}, "mean_difference": 0.03, "mean_absolute_difference_as_percent_of_the_mean_size": 3.6, "mean_absolute_difference_in_changes_between_members_as_percent_of_their_mean_size": 70.0}, "CCSD(T) on a cluster against r²SCAN+rVV10": {"on_each_member's_sign": {"agree": 3, "disagree": 0}, "on_each_pair's_order": {"agree": 2, "disagree": 0, "too_close_to_tell": 1}, "mean_difference": 0.307, "mean_absolute_difference_as_percent_of_the_mean_size": 36.7, "mean_absolute_difference_in_changes_between_members_as_percent_of_their_mean_size": 40.0}, "RPBE against r²SCAN+rVV10": {"on_each_member's_sign": {"agree": 3, "disagree": 0}, "on_each_pair's_order": {"agree": 0, "disagree": 1, "too_close_to_tell": 2}, "mean_difference": 0.48, "mean_absolute_difference_as_percent_of_the_mean_size": 57.4, "mean_absolute_difference_in_changes_between_members_as_percent_of_their_mean_size": 200.0}, "ωB97M-V on a cluster against r²SCAN+rVV10": {"on_each_member's_sign": {"agree": 3, "disagree": 0}, "on_each_pair's_order": {"agree": 2, "disagree": 0, "too_close_to_tell": 1}, "mean_difference": 0.177, "mean_absolute_difference_as_percent_of_the_mean_size": 21.1, "mean_absolute_difference_in_changes_between_members_as_percent_of_their_mean_size": 40.0}}}, {"quantity": "the adsorption energy, in eV", "methods_and_checks": ["Plane-wave PAW DFT on slabs in VASP 6.6.1, with no zero-point terms. A learned potential proposed the structures, r²SCAN+rVV10 converged them, and any other method is a single point on those. Where 17 saddles from the same search were set against experiments, mostly for small molecules on silicon and metals, r²SCAN+rVV10's energy from the gas was off by 0.38 eV on average (70% of their mean size), and too low in 16. Against seven measured activation energies of eliminations from silanes, halodisilanes and germanes in the gas, r²SCAN+rVV10 with zero-point terms was off by 0.18 eV on average (8%), and missed our mark on the changes between like reactions (0.28 eV off, or about 100% of their mean size). On those molecules ωB97M-V (7%) and CCSD(T) (5%) met our marks. The highest step of one atom's removal didn't predict the measured activation energies of eight whole etches of Si and SiO₂, and missed our mark. Three of those, all by halogens or their atoms, had a stage for which no path to a stable product was found, and the other five were off by 0.8 eV on average (about 80%). These checks, and any counts of repeated searches, are from calculations in our DFT code, another code. The quickest 26 of 28 steps that were searched afresh in both codes had the same sort of outcome, though in one a search found only a part of the path. Their r²SCAN+rVV10 barriers and other energies differed by a mean 0.018 eV (under 2%), and by at most 0.05 eV but for two reaction energies (0.13 and 0.28 eV), whose searches probably found different products. The other 2 weren't compared. RPBE has no dispersion term, so can put a state that dispersion binds, as it does a large adsorbed molecule, far too high. The methods' agreement is therefore also counted without it. A value “on a cluster” is a hybrid's on the slab, corrected to the named method on a cluster that is cut from it, and so isn't independent of that hybrid's."], "members": [{"member": "0, (*O)₃SiF, bond to *O (a back bond)", "r²SCAN+rVV10": -0.27, "CCSD(T) on a cluster": -0.16, "HSE06-D3(BJ)": -0.16, "rev-vdW-DF2": -0.19, "RPBE": 0.09, "ωB97M-V on a cluster": -0.18}, {"member": "1, (*O)₂SiF₂, bond to *O (a back bond)", "r²SCAN+rVV10": -0.27, "CCSD(T) on a cluster": -0.15, "HSE06-D3(BJ)": -0.17, "rev-vdW-DF2": -0.19, "RPBE": 0.09, "ωB97M-V on a cluster": -0.16}, {"member": "2, (*O)SiF₃, bond to *O (a back bond)", "r²SCAN+rVV10": -0.44, "CCSD(T) on a cluster": -0.32, "HSE06-D3(BJ)": -0.32, "rev-vdW-DF2": -0.32, "RPBE": 0.08, "ωB97M-V on a cluster": -0.35}], "agreement": {"margin": 0.03, "all methods but CCSD(T) on a cluster and RPBE and ωB97M-V on a cluster": {"on_each_member's_sign": {"agree": 3, "disagree": 0}, "on_each_pair's_order": {"agree": 2, "disagree": 0, "too_close_to_tell": 1}}, "all methods": {"on_each_member's_sign": {"agree": 0, "disagree": 3}, "on_each_pair's_order": {"agree": 0, "disagree": 0, "too_close_to_tell": 3}}, "HSE06-D3(BJ) against r²SCAN+rVV10": {"on_each_member's_sign": {"agree": 3, "disagree": 0}, "on_each_pair's_order": {"agree": 2, "disagree": 0, "too_close_to_tell": 1}, "mean_difference": 0.11, "mean_absolute_difference_as_percent_of_the_mean_size": 33.7, "mean_absolute_difference_in_changes_between_members_as_percent_of_their_mean_size": 11.8}, "rev-vdW-DF2 against r²SCAN+rVV10": {"on_each_member's_sign": {"agree": 3, "disagree": 0}, "on_each_pair's_order": {"agree": 2, "disagree": 0, "too_close_to_tell": 1}, "mean_difference": 0.0933, "mean_absolute_difference_as_percent_of_the_mean_size": 28.6, "mean_absolute_difference_in_changes_between_members_as_percent_of_their_mean_size": 23.5}, "CCSD(T) on a cluster against r²SCAN+rVV10": {"on_each_member's_sign": {"agree": 3, "disagree": 0}, "on_each_pair's_order": {"agree": 2, "disagree": 0, "too_close_to_tell": 1}, "mean_difference": 0.117, "mean_absolute_difference_as_percent_of_the_mean_size": 35.7, "mean_absolute_difference_in_changes_between_members_as_percent_of_their_mean_size": 5.9}, "RPBE against r²SCAN+rVV10": {"on_each_member's_sign": {"agree": 0, "disagree": 3}, "on_each_pair's_order": {"agree": 0, "disagree": 0, "too_close_to_tell": 3}, "mean_difference": 0.413, "mean_absolute_difference_as_percent_of_the_mean_size": 126.5, "mean_absolute_difference_in_changes_between_members_as_percent_of_their_mean_size": 94.1}, "ωB97M-V on a cluster against r²SCAN+rVV10": {"on_each_member's_sign": {"agree": 3, "disagree": 0}, "on_each_pair's_order": {"agree": 2, "disagree": 0, "too_close_to_tell": 1}, "mean_difference": 0.0967, "mean_absolute_difference_as_percent_of_the_mean_size": 29.6, "mean_absolute_difference_in_changes_between_members_as_percent_of_their_mean_size": 11.8}}}, {"quantity": "the reaction energy, in eV", "methods_and_checks": ["Plane-wave PAW DFT on slabs in VASP 6.6.1, with no zero-point terms. A learned potential proposed the structures, r²SCAN+rVV10 converged them, and any other method is a single point on those. Where 17 saddles from the same search were set against experiments, mostly for small molecules on silicon and metals, r²SCAN+rVV10's energy from the gas was off by 0.38 eV on average (70% of their mean size), and too low in 16. Against seven measured activation energies of eliminations from silanes, halodisilanes and germanes in the gas, r²SCAN+rVV10 with zero-point terms was off by 0.18 eV on average (8%), and missed our mark on the changes between like reactions (0.28 eV off, or about 100% of their mean size). On those molecules ωB97M-V (7%) and CCSD(T) (5%) met our marks. The highest step of one atom's removal didn't predict the measured activation energies of eight whole etches of Si and SiO₂, and missed our mark. Three of those, all by halogens or their atoms, had a stage for which no path to a stable product was found, and the other five were off by 0.8 eV on average (about 80%). These checks, and any counts of repeated searches, are from calculations in our DFT code, another code. The quickest 26 of 28 steps that were searched afresh in both codes had the same sort of outcome, though in one a search found only a part of the path. Their r²SCAN+rVV10 barriers and other energies differed by a mean 0.018 eV (under 2%), and by at most 0.05 eV but for two reaction energies (0.13 and 0.28 eV), whose searches probably found different products. The other 2 weren't compared. RPBE has no dispersion term, so can put a state that dispersion binds, as it does a large adsorbed molecule, far too high. The methods' agreement is therefore also counted without it. A value “on a cluster” is a hybrid's on the slab, corrected to the named method on a cluster that is cut from it, and so isn't independent of that hybrid's."], "members": [{"member": "0, (*O)₃SiF, bond to *O (a back bond)", "note": "It's to the lowest product found, which is at another bond or site than the path. The path's own is +0.03 eV in r²SCAN+rVV10.", "r²SCAN+rVV10": -0.4, "HSE06-D3(BJ)": -0.25, "rev-vdW-DF2": -0.3, "RPBE": -0.03}, {"member": "1, (*O)₂SiF₂, bond to *O (a back bond)", "note": "It's to the lowest product found, which is at another bond or site than the path. The path's own is -0.28 eV in r²SCAN+rVV10.", "r²SCAN+rVV10": -0.52, "HSE06-D3(BJ)": -0.41, "rev-vdW-DF2": -0.46, "RPBE": -0.29}, {"member": "2, (*O)SiF₃, bond to *O (a back bond)", "note": "It's to the lowest product found. The path's own is -0.08 eV in r²SCAN+rVV10.", "r²SCAN+rVV10": -0.18, "HSE06-D3(BJ)": -0.14, "rev-vdW-DF2": -0.21, "RPBE": -0.56}], "agreement": {"margin": 0.03, "all methods but RPBE": {"on_each_member's_sign": {"agree": 3, "disagree": 0}, "on_each_pair's_order": {"agree": 3, "disagree": 0}}, "all methods": {"on_each_member's_sign": {"agree": 2, "disagree": 0, "too_close_to_tell": 1}, "on_each_pair's_order": {"agree": 1, "disagree": 2}}, "HSE06-D3(BJ) against r²SCAN+rVV10": {"on_each_member's_sign": {"agree": 3, "disagree": 0}, "on_each_pair's_order": {"agree": 3, "disagree": 0}, "mean_difference": 0.1, "mean_absolute_difference_as_percent_of_the_mean_size": 27.3, "mean_absolute_difference_in_changes_between_members_as_percent_of_their_mean_size": 32.4}, "rev-vdW-DF2 against r²SCAN+rVV10": {"on_each_member's_sign": {"agree": 3, "disagree": 0}, "on_each_pair's_order": {"agree": 3, "disagree": 0}, "mean_difference": 0.0433, "mean_absolute_difference_as_percent_of_the_mean_size": 17.3, "mean_absolute_difference_in_changes_between_members_as_percent_of_their_mean_size": 38.2}, "RPBE against r²SCAN+rVV10": {"on_each_member's_sign": {"agree": 2, "disagree": 0, "too_close_to_tell": 1}, "on_each_pair's_order": {"agree": 1, "disagree": 2}, "mean_difference": 0.0733, "mean_absolute_difference_as_percent_of_the_mean_size": 89.1, "mean_absolute_difference_in_changes_between_members_as_percent_of_their_mean_size": 220.6}}}]}